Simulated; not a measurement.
{"formula": "ScNbIr2Bi2", "space_group": "Pmn2_1", "property": "lattice thermal conductivity", "of": {"temperature_K": 300}, "method": {"name": "the phonons' Boltzmann equation with three-phonon, four-phonon and isotope scattering, and wave-like tunnelling between branches, on forces from r²SCAN", "program": "The DFT code, phono3py 4.13 and FourPhonon 1.3, with our own scripts for the force constants", "known_error": "In our test of r²SCAN near 300 K on 44 crystals that are bonded in three dimensions, it lay typically 13% above single crystals' measured values and 50% above polycrystals', and one in ten was off by a factor of 2."}, "notes": ["The crystal is taken as perfectly ordered, and any mixing of its elements on one kind of site, as in a solid solution, would usually lower the conductivity, and greatly if their masses differ widely.", "The conductivity is a mean over directions, for the perfect lattice as it is at 0 K, whether or not that survives to this temperature.", "The force constants were fitted to the forces in 118 randomly displaced supercells, with Born charges found by perturbation theory with r²SCAN.", "The strongest bonds set the cubic forces' share, which says little of a loosely held atom.", "The carriers' medians are weighted by the heat that each mode carries, and that of the free path needn't be the product of the other two. These medians follow whichever modes still carry the heat, so more scattering can raise them.", "Branches are counted from the lowest at each wavevector.", "The phonons' mesh has 819 wavevectors, and a listed mode's share of the heat is that of all its equivalent wavevectors together. The modes nearest Γ also stand for the longer waves that the mesh misses, so their shares, and those of the lowest frequencies, depend on the mesh.", "Tunnelling between branches is in the conductivity, and is left out of the shares of the heat and of the medians.", "The grains' walls are taken to scatter every phonon. The values by axis within one grain include tunnelling.", "An element's sites are numbered in the order in which the structure lists them.", "Wavevectors q are in the reciprocal axes of the conventional cell.", "The vibrations are calculated without spin–orbit coupling, which can shift them with such heavy atoms.", "The remaining notes are on the crystal's structure and ground state.", "Without spin–orbit coupling, the gap in r²SCAN of a compound of Pb, Bi or Po can be far wider than the real one, as it is in PbTe and Bi₂Te₃."], "values": {"conductivity_W_per_m_K": 8.7, "conductivity_by_axis_W_per_m_K": {"a": 9.1, "b": 7.9, "c": 9.1}, "isotopically_pure_conductivity_W_per_m_K": 8.7, "conductivity_in_100_nm_grains_W_per_m_K": 4.7, "conductivity_by_axis_within_one_100_nm_grain_W_per_m_K": {"a": 4.9, "b": 4.1, "c": 4.9}, "frequency_below_which_heat_is_carried_in_100_nm_grains_cm-1": {"50%": 59, "90%": 103}, "percent_of_heat_by_the_lowest_three_branches_in_100_nm_grains": 58, "lattice_thermal_diffusivity_mm2_per_s": 4.7, "isochoric_heat_capacity_MJ_per_m3_K": 1.83, "heat_carriers": {"median_free_path_nm": 72, "median_speed_km_per_s": 2.1, "median_lifetime_ps": 34, "percent_of_heat_capacity_that_carries_half_the_heat": 1.5}, "frequency_below_which_heat_is_carried_cm-1": {"50%": 48, "90%": 90}, "percent_of_heat_by_frequency_cm-1": {"0 to 40": 39, "40 to 60": 29, "60 to 80": 18, "80 to 100": 8, "100 to 120": 3, "over 120": 4}, "percent_of_heat_by_branch": {"1": 23, "2": 24, "3": 25, "4": 5, "5": 4, "6": 1, "7 to 36": 16}, "modes_that_carry_the_most_heat": [{"branch": 3, "at": "q = (1/13, 0, 0)", "equivalent_wavevectors": 2, "frequency_cm-1": 24, "speed_km_per_s": 4.2, "lifetime_ps": 160, "percent_of_heat": 2.4}, {"branch": 3, "at": "q = (0, 0, 1/9)", "equivalent_wavevectors": 2, "frequency_cm-1": 25, "speed_km_per_s": 4.2, "lifetime_ps": 150, "percent_of_heat": 2.3}, {"branch": 3, "at": "q = (1/13, 1/7, 1/9)", "equivalent_wavevectors": 8, "frequency_cm-1": 40, "speed_km_per_s": 3.9, "lifetime_ps": 57, "percent_of_heat": 2.3}, {"branch": 3, "at": "q = (0, 1/7, 0)", "equivalent_wavevectors": 2, "frequency_cm-1": 22, "speed_km_per_s": 4.2, "lifetime_ps": 160, "percent_of_heat": 2.1}, {"branch": 3, "at": "q = (1/13, 1/7, 0)", "equivalent_wavevectors": 4, "frequency_cm-1": 33, "speed_km_per_s": 4.1, "lifetime_ps": 88, "percent_of_heat": 2.1}, {"branch": 3, "at": "q = (0, 1/7, 1/9)", "equivalent_wavevectors": 4, "frequency_cm-1": 33, "speed_km_per_s": 4.1, "lifetime_ps": 69, "percent_of_heat": 1.6}, {"branch": 3, "at": "q = (1/13, 0, 1/9)", "equivalent_wavevectors": 4, "frequency_cm-1": 34, "speed_km_per_s": 4.1, "lifetime_ps": 60, "percent_of_heat": 1.5}, {"branch": 1, "at": "q = (1/13, 1/7, 1/9)", "equivalent_wavevectors": 8, "frequency_cm-1": 21, "speed_km_per_s": 2.2, "lifetime_ps": 92, "percent_of_heat": 1.1}], "heat_capacity_weighted_anharmonic_linewidth_percent_of_frequency": 0.56, "cubic_forces_at_classical_thermal_displacements_percent_of_harmonic": 14, "four_phonon_percent_of_heat_carrying_phonons_scattering": 4, "tunnelling_percent_of_conductivity": 1}, "structure": {"cell": {"a": 4.511, "b": 9.007, "c": 6.37}, "sites": [["Sc", "2a", 0, 0.1249, 0], ["Nb", "2a", 0, 0.6229, 0.023], ["Ir", "2a", 0, 0.3871, 0.2813], ["Ir", "2a", 0, 0.8603, 0.2437], ["Bi", "2a", 0, 0.1185, 0.4969], ["Bi", "2a", 0, 0.6327, 0.5292]], "relaxed_in": "r²SCAN", "starting_structure": "a calculated one from the Open Quantum Materials Database"}, "ground_state": {"method": "r²SCAN", "program": "dft", "energy_above_hull_meV_per_atom": 24, "magnetic_order": "none"}, "notes_on_the_results": {"notes": ["The conductivity would be 4% higher without four-phonon scattering, and 1% lower in the relaxation-time approximation.", "Our own correction for the longest sound waves, which phono3py's mesh samples poorly, gives 10% of the conductivity.", "By the fitted force constants, the lowest optical mode at Γ is 67 cm⁻¹, moving the atoms mostly along a, with 50% of its kinetic energy on Bi (49% on Bi2) and 48% on Ir (46% on Ir1); and the lowest mode of the waves that double the cell, at q = (0, 1/2, 0), is 39 cm⁻¹, moving the atoms mostly along c, with 44% of its kinetic energy on Bi (35% on Bi2), 42% on Ir (34% on Ir1) and 13% on Nb. Under 40 cm⁻¹ the fit can be off by tens of cm⁻¹, and can hide a weak instability. A mode can be low because its atoms are heavy, so these shares needn't show which atom is held most loosely.", "A separate calculation of its harmonic spectrum, by frozen waves, found no imaginary mode at its own wavevectors."]}, "run_times": {"this_property": ["Drawing of randomly displaced supercells: 1 s on 4 vCPUs (AMD EPYC).", "r²SCAN single point, 118 runs: from 12 s (36 atoms, 12 k-points) to 75 s (60 atoms, 12 k-points) on 16 vCPUs, summing to 56 min.", "r²SCAN single point, 4 runs (36 atoms, 8 k-points): 37 to 61 s each on 4 vCPUs (Intel Xeon), summing to 3.3 min.", "r²SCAN DFPT permittivity and Born charges with their ground state (12 atoms, 140 k-points, further k-points of its own for the field's response): 2.1 min on 16 vCPUs (Intel Xeon).", "phono3py and FourPhonon, phonon Boltzmann transport with three-phonon scattering and randomly sampled four-phonon processes, after a fit of force constants to given forces (12 atoms, 819 three-phonon q-points): 3.5 min on 16 vCPUs (AMD EPYC).", "Together these used 17 vCPU-hours."]}}